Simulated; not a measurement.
{"formula": "Ba2DyCu3O7", "space_group": "Pmmm", "property": "band gap", "method": {"name": "HSE06, without phonons or spin–orbit coupling", "program": "our DFT code", "known_error": "In our tests HSE06 left no gap in two magnets that are measured to have one of about 1 eV or more."}, "notes": ["The calculation keeps the crystal's symmetry, so it could miss a gap that needs orbitals or charges to order, or atoms to pair.", "The remaining notes are on the crystal's structure and ground state.", "Dy is calculated as trivalent, with its 4f electrons held in the core, so their moment and levels are left out. Its PAW file is pslibrary's, regenerated with an added f projector that was set by agreement with VASP.", "Without a U, r²SCAN can turn an insulating oxide or halide with moments into a metal.", "r²SCAN can give a metal moments that are too large, or that the real one lacks, and can choose the wrong order."], "caution": "Some of these results are doubtful; see the notes after them.", "values": {"band_gap_eV": 0.0, "sizes_of_the_largest_moments_within_atomic_spheres_μB": {"Cu": 0.68}}, "structure": {"cell": {"a": 3.818, "b": 3.866, "c": 11.631}, "sites": [["Ba", "2q", 0, 0, 0.3178], ["Dy", "1a", 0, 0, 0], ["Cu", "1h", 0.5, 0.5, 0.5], ["Cu", "2t", 0.5, 0.5, 0.1449], ["O", "1d", 0.5, 0, 0.5], ["O", "2r", 0, 0.5, 0.1218], ["O", "2s", 0.5, 0, 0.1221], ["O", "2t", 0.5, 0.5, 0.341]], "relaxed_in": "r²SCAN", "starting_structure": "a calculated one from the Materials Project"}, "ground_state": {"method": "r²SCAN", "program": "our DFT code", "energy_above_hull_meV_per_atom": 9, "band_gap_eV": 0.0, "magnetic_order_without_4f_moments": "antiferromagnetic"}, "notes_on_the_results": {"notes": ["HSE06's state is the lower of two that were found with the d or f orbitals filled differently, by 4 meV per atom."]}, "run_times": {"this_property": ["Our DFT code, HSE06 single point with band energies, 2 runs (26 atoms, 75 k-points, bands at 9 k-points, spin-polarised): 25 to 31 min each on 32 vCPUs (AMD EPYC).", "Our DFT code, PBEsol+U single point, 2 runs (26 atoms, 9 k-points, spin-polarised): 27 to 28 s each on 4 vCPUs (AMD EPYC).", "Our DFT code, PBEsol+U search for the lowest filling of the orbitals (26 atoms, 9 k-points, spin-polarised, light settings): 93 s on 4 vCPUs (AMD EPYC).", "Together these used 30 vCPU-hours."]}}